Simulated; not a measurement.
{"formula": "Pr5B2C5", "space_group": "P4/ncc", "property": "electric field gradients and quadrupole couplings", "method": {"name": "r²SCAN", "program": "our DFT code", "known_error": "In our tests on 74 crystals, 83 quadrupole couplings of various elements lay typically 10% from the measured ones, and within 25% four times in five, though small ones can be far off."}, "notes": ["The gradients are for atoms at rest. Vzz is the tensor's principal value of largest size. A coupling is the size of eQVzz/h, for the isotope's tabulated quadrupole moment Q (Stone, IAEA, INDC(NDS)-0833, 2021). A site's number counts its element's sites in the structure's order.", "In our tests on five metals of lanthanides with 4f in the core, each relaxed in both codes, our DFT code's and VASP's gradients at atoms other than the lanthanide and Pt differed by up to a quarter, and small ones and their asymmetries by more.", "Any hyperfine field from the 4f moments of Pr is left out.", "The remaining notes are on the crystal's structure and ground state.", "Pr is calculated as trivalent, with its 4f electrons held in the core, so their moment and levels are left out. Its PAW file is pslibrary's, regenerated with an added f projector that was set by agreement with VASP."], "caution": "Some of these results are doubtful; see the notes after them.", "values": {"sites": {"Pr1": {"Vzz_1e21_V_per_m2": null}, "Pr2": {"Vzz_1e21_V_per_m2": null}, "B": {"Vzz_1e21_V_per_m2": -3.06, "asymmetry": 0.01, "Vzz_axis": "towards a neighbouring C", "isotope": "11B", "quadrupole_coupling_size_MHz": 3.0, "highest_NQR_line_MHz": 1.5}, "C1": {"Vzz_1e21_V_per_m2": 1.31, "asymmetry": 0.0}, "C2": {"Vzz_1e21_V_per_m2": -2.23, "asymmetry": 0.14}}}, "structure": {"origin_choice": 2, "cell": {"a": 8.692, "c": 11.072}, "sites": [["Pr", "4c", 0.25, 0.25, 0.1441], ["Pr", "16g", 0.0361, 0.6571, 0.1015], ["B", "8f", 0.0939, 0.9061, 0.25], ["C", "4c", 0.25, 0.25, 0.405], ["C", "16g", 0.0506, 0.6455, 0.8707]], "relaxed_in": "r²SCAN", "starting_structure": "a measured one from the Crystallography Open Database"}, "ground_state": {"method": "r²SCAN", "program": "our DFT code", "energy_above_hull_meV_per_atom": 9, "magnetic_order_without_4f_moments": "none"}, "notes_on_the_results": {"notes": ["In 10²¹ V/m², Vzz comes out as −5.26 (asymmetry 0.00) at Pr1 and +14.4 (asymmetry 0.16) at Pr2. That isn't given as a value, since the 4f electrons are frozen as a round shell, which leaves out their own gradient.", "Among the atoms of B, Vzz lies along 4 different directions.", "By Löwdin's projections, B's p orbital along the axis of Vzz holds 0.93 electrons, and the two across it 0.75 each on average. These counts move charge from anions to cations, so they compare only between sites with like neighbours, and to about 0.03 electron. In our tests an imbalance of under 0.2 electron followed the gradient poorly.", "At C1 and C2, a coarser mesh of k-points may change the gradient by up to a quarter, or by 0.04 × 10²¹ V/m² where it is small.", "The remaining notes are on the crystal's structure and ground state.", "Its volume ends 7% larger than in the measured structure from which it began, which is beyond the usual error."]}, "run_times": {"this_property": ["Our DFT code, r²SCAN single point with electric field gradients, 2 runs (48 atoms): 17 s (64 k-points) and 24 s (150 k-points) on 16 vCPUs (AMD EPYC).", "Our DFT code, r²SCAN single point (48 atoms, 96 k-points): 38 s on 16 vCPUs (AMD EPYC).", "Together these used 21 vCPU-minutes."]}}